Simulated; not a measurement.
{"formula": "GeNb3(PO4)6", "space_group": "R3", "property": "band gap", "method": {"name": "HSE06, without phonons or spin–orbit coupling", "program": "dft", "known_error": "In our one test on a magnet of a 4d or 5d metal HSE06's gap was about 2 eV wider than the measured one, and in 44 magnetic insulators of 3d metals it missed by 0.7 eV on average."}, "notes": ["An atomic sphere holds only a third to three quarters of a 4d or 5d ion's spin.", "Coordinates of k are in the reciprocal axes of the conventional cell.", "The remaining notes are on the crystal's structure and ground state.", "r²SCAN can choose the wrong magnetic order, or give one to a crystal that really has none."], "caution": "Some of these results are doubtful; see the notes after them.", "values": {"band_gap_eV": 0.65, "gap_type": "direct", "valence_top_at": "Γ", "conduction_bottom_at": "Γ", "least_direct_gap_eV": 0.65, "sizes_of_the_largest_moments_within_atomic_spheres_μB": {"Nb": 0.44}}, "structure": {"cell": {"a": 8.596, "c": 21.894}, "sites": [["Ge", "3a", 0, 0, -0.0011], ["Nb", "3a", 0, 0, 0.2159], ["Nb", "3a", 0, 0, 0.4968], ["Nb", "3a", 0, 0, 0.7125], ["P", "9b", 0.0088, 0.2797, 0.1017], ["P", "9b", 0.0162, 0.7171, 0.6063], ["O", "9b", -0.0038, 0.8069, 0.2637], ["O", "9b", 0.0489, 0.2173, 0.7607], ["O", "9b", 0.0299, 0.8255, 0.5487], ["O", "9b", 0.0571, 0.2018, 0.0472], ["O", "9b", 0.1604, 0.7018, 0.3275], ["O", "9b", 0.164, 0.4719, 0.1101], ["O", "9b", 0.1565, 0.4816, 0.8275], ["O", "9b", 0.1934, 0.7216, 0.6146]], "relaxed_in": "r²SCAN", "starting_structure": "a guess, made by putting other elements into another crystal's structure, and relaxing or resizing it with learned potentials"}, "ground_state": {"method": "r²SCAN", "program": "dft", "energy_above_hull_meV_per_atom": 1, "band_gap_eV": 0.12, "magnetic_order": "ferromagnetic"}, "notes_on_the_results": {"notes": ["Both edges belong to the majority spin.", "The valence bands are as high at a point near k = (0.17, 0.06, 0), to within 0.01 eV.", "HSE06 can hold up moments and open a false gap in a compound of a 4d or 5d metal that is really a metal, as many ruthenates and molybdates are."]}, "run_times": {"this_property": ["HSE06 single point with band energies, 2 runs (34 atoms, 16 k-points, spin-polarised): 1.9 min (bands at 3 k-points) and 2.1 min (bands at 4 k-points) on 16 vCPUs (AMD EPYC).", "PBEsol+U single point, 2 runs (34 atoms, 9 k-points, spin-polarised): 16 to 19 s each on 4 vCPUs (AMD EPYC).", "PBEsol+U search for the lowest filling of the orbitals (34 atoms, 9 k-points, spin-polarised, light settings): 2.7 min on 4 vCPUs (AMD EPYC).", "HSE06 single point with band energies (34 atoms, 16 k-points, bands at 4 k-points, spin-polarised): 5.5 min on 16 vCPUs (AMD EPYC).", "Together these used 2.8 vCPU-hours."]}}